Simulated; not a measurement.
{"material": "NiAl(110) on B-ended ReB₂(0001) (rhenium diboride structure)", "family": "metal films on borides", "design": {"metal": "NiAl(110)", "substrate": "ReB2(0001):B"}, "interface": "NiAl(110) on B-ended ReB₂(0001) (rhenium diboride structure)", "metal_structure": "caesium chloride", "model": "A clean film on a clean face, at 0 K. It is strained to a common cell with at least six of its atoms to a layer, and never to a smaller one or a multiple of that, even where the two lattices match, so it usually meets the face at many different sites. The work of adhesion is the work to part them, or twice the metal's surface energy if that is less. The contact angle follows from it by the Young–Dupré equation.", "method": "r²SCAN+rVV10 with PAW at 450 eV, in the DFT code. The learned potential PET-MAD searched for the face's reconstruction and the film's placing, and DFT relaxed the lowest that it found, with the ceramic's lower half held and the film's outer layers rigid. There is no dipole correction. Each material's crystal and surface energy, and an insulator's band edges, were calculated once beforehand, and aren't among this design's timed runs.", "check_against_measurements": {"summary": "The work of adhesion was compared with published wetting, mostly read at second hand (Samsonov 1973, Passerone 2006 and 2007, and others). Nearly all is of liquid drops, whose works were divided by 0.78, the median ratio of the liquids' measured tensions to the calculated surface energies. On 18 pairs, changes were 1.21 J/m² off, against 1.36 for predicting none. All 18 were calculated to wet fully, though 13 were measured at over 90°, perhaps on oxidised faces. Each value is then twice the metal's surface energy, whatever the substrate. With one disputed pair, Cu on TiB₂, the method is no better than predicting no change. The height is unchecked. Those pairs are all on TiB₂, ZrB₂ and HfB₂, so the other borides are unchecked, as are films of Sb, Bi and compounds.", "properties": {"work of adhesion": {"bar": "missed, with an error in a change of 1.21 J/m² where at most 0.45 was allowed, and 55% of signs right where 80% were needed", "least_change_taken_as_resolved": "1.3 J/m²"}}}, "warnings": ["This face's ending names its highest atoms, or an ionic crystal's highest cation, which needn't make up its whole outer plane.", "The film is perfectly ordered, and none of its elements is let gather at a face. Its contact angle is only formal."], "work_of_adhesion_J_per_m2": 2.8, "work_to_part_J_per_m2": 2.8, "work_to_part_before_sides_relax_J_per_m2": 3.34, "work_to_part_by_PET_MAD_J_per_m2": 2.23, "given_back_as_sides_relax_J_per_m2": {"film": 0.27, "ceramic": 0.28}, "contact_angle_degrees": 66, "metal_surface_energy_J_per_m2": 2.0, "ceramic_surface_energy_mean_of_both_faces_J_per_m2": 4.27, "first_layer_above_highest_ceramic_atom_angstrom": 1.63, "first_layer_to_nearest_ceramic_atom": {"Al–Re": {"least_angstrom": 3.74, "mean_angstrom": 3.85, "film_atoms": 6, "film_atoms_near_the_least": 6, "near_means_within_angstrom": 0.35}, "Al–B": {"least_angstrom": 2.19, "mean_angstrom": 2.22, "film_atoms": 6, "film_atoms_near_the_least": 6, "near_means_within_angstrom": 0.35}, "Ni–Re": {"least_angstrom": 3.66, "mean_angstrom": 3.79, "film_atoms": 6, "film_atoms_near_the_least": 6, "near_means_within_angstrom": 0.35}, "Ni–B": {"least_angstrom": 2.06, "mean_angstrom": 2.08, "film_atoms": 6, "film_atoms_near_the_least": 6, "near_means_within_angstrom": 0.35}}, "in_the_top_angstrom_of_a_cell_of_the_bare_face": "2 B", "area_angstrom2": 72.7, "film_principal_strains": [0.0349, 0.014], "angle_as_laid_between_film_shortest_in_plane_bond_and_face_shortest_repeat_degrees": 19.1, "k_mesh": [5, 2, 1], "crystals": ["ReB₂ is indexed in P63/mmc, with a = 2.897 Å, c = 7.457 Å, as DFT relaxed it. It started from the Crystallography Open Database's entry 2310090, which PET-MAD relaxed first.", "NiAl is indexed in Pm-3m, with a = 2.857 Å, as DFT relaxed it. It started from the Crystallography Open Database's entry 9008802, which PET-MAD relaxed first."], "structure_relaxed_by_PET_MAD": {"cell_angstrom": [[-4.346, 2.509, 0.0], [-7.243, -12.545, 0.0], [0.0, 0.0, 31.703]], "elements": ["Re", "Re", "Re", "Re", "Re", "Re", "Re", "Re", "Re", "Re", "B", "B", "B", "B", "B", "B", "B", "B", "B", "B", "B", "B", "B", "B", "B", "B", "B", "B", "B", "B", "Re", "Re", "Re", "Re", "Re", "Re", "Re", "Re", "Re", "Re", "B", "B", "B", "B", "B", "B", "B", "B", "B", "B", "B", "B", "B", "B", "B", "B", "B", "B", "B", "B", "Re", "Re", "Re", "Re", "Re", "Re", "Re", "Re", "Re", "Re", "B", "B", "B", "B", "B", "B", "B", "B", "B", "B", "B", "B", "B", "B", "B", "B", "B", "B", "B", "B", "Re", "Re", "Re", "Re", "Re", "Re", "Re", "Re", "Re", "Re", "B", "B", "B", "B", "B", "B", "B", "B", "B", "B", "B", "B", "B", "B", "B", "B", "B", "B", "B", "B", "Al", "Al", "Al", "Al", "Al", "Al", "Ni", "Ni", "Ni", "Ni", "Ni", "Ni", "Al", "Al", "Al", "Al", "Al", "Al", "Ni", "Ni", "Ni", "Ni", "Ni", "Ni", "Al", "Al", "Al", "Al", "Al", "Al", "Ni", "Ni", "Ni", "Ni", "Ni", "Ni", "Al", "Al", "Al", "Al", "Al", "Al", "Ni", "Ni", "Ni", "Ni", "Ni", "Ni"], "positions_angstrom": [[-7.243, -9.2, 5.5], [-10.14, -9.2, 5.5], [-5.795, -6.691, 5.5], [-8.692, -6.691, 5.5], [-4.346, -4.182, 5.5], [-7.243, -4.182, 5.5], [-2.897, -1.673, 5.5], [-5.795, -1.673, 5.5], [-1.449, 0.836, 5.5], [-4.346, 0.836, 5.5], [-8.692, -8.364, 6.897], [-7.243, -10.873, 6.897], [-7.243, -5.854, 6.897], [-5.794, -8.364, 6.897], [-5.794, -3.345, 6.897], [-4.346, -5.854, 6.897], [-4.346, -0.836, 6.897], [-2.897, -3.345, 6.897], [-2.897, 1.673, 6.897], [-1.449, -0.836, 6.897], [-7.243, -9.2, 7.626], [-10.14, -9.2, 7.626], [-5.795, -6.691, 7.626], [-8.692, -6.691, 7.626], [-4.346, -4.182, 7.626], [-7.243, -4.182, 7.626], [-2.897, -1.673, 7.626], [-5.795, -1.673, 7.626], [-1.449, 0.836, 7.626], [-4.346, 0.836, 7.626], [-8.692, -8.364, 9.138], [-7.243, -10.873, 9.138], [-7.243, -5.854, 9.138], [-5.794, -8.364, 9.138], [-5.794, -3.345, 9.138], [-4.346, -5.854, 9.138], [-4.346, -0.836, 9.138], [-2.897, -3.345, 9.138], [-2.897, 1.673, 9.138], [-1.449, -0.836, 9.138], [-7.243, -9.2, 10.646], [-10.14, -9.2, 10.646], [-5.794, -6.691, 10.646], [-8.692, -6.691, 10.646], [-4.346, -4.182, 10.646], [-7.243, -4.182, 10.646], [-2.897, -1.673, 10.646], [-5.794, -1.673, 10.646], [-1.449, 0.836, 10.646], [-4.346, 0.836, 10.646], [-8.692, -8.364, 11.371], [-7.243, -10.873, 11.371], [-7.243, -5.854, 11.371], [-5.794, -8.364, 11.371], [-5.794, -3.345, 11.371], [-4.346, -5.854, 11.371], [-4.346, -0.836, 11.371], [-2.897, -3.345, 11.371], [-2.897, 1.673, 11.371], [-1.449, -0.836, 11.371], [-7.242, -9.201, 12.887], [-10.139, -9.2, 12.886], [-5.793, -6.692, 12.888], [-8.69, -6.692, 12.89], [-4.344, -4.182, 12.89], [-7.241, -4.183, 12.888], [-2.897, -1.674, 12.892], [-5.794, -1.674, 12.89], [-1.448, 0.835, 12.886], [-4.345, 0.835, 12.887], [-8.691, -8.367, 14.39], [-7.245, -10.875, 14.385], [-7.244, -5.856, 14.39], [-5.795, -8.367, 14.391], [-5.795, -3.348, 14.391], [-4.343, -5.856, 14.387], [-4.348, -0.84, 14.395], [-2.898, -3.347, 14.393], [-10.14, -10.873, 14.382], [-1.448, -0.838, 14.392], [-7.247, -9.207, 15.093], [-10.143, -9.199, 15.09], [-5.794, -6.688, 15.086], [-8.69, -6.699, 15.105], [-4.346, -4.183, 15.102], [-7.236, -4.188, 15.095], [-2.897, -1.676, 15.109], [-5.802, -1.68, 15.093], [-8.69, -11.71, 15.094], [-4.342, 0.836, 15.083], [-8.688, -8.372, 16.601], [-7.246, -10.866, 16.594], [-7.263, -5.863, 16.604], [-5.8, -8.365, 16.607], [-5.785, -3.335, 16.606], [-4.327, -5.867, 16.597], [-4.37, -0.836, 16.612], [-2.905, -3.355, 16.606], [-10.132, -10.872, 16.594], [-1.429, -0.836, 16.603], [-8.702, -10.024, 18.408], [-11.61, -10.025, 18.5], [-7.207, -7.524, 18.288], [-10.132, -7.537, 18.158], [-5.771, -5.023, 18.424], [-8.715, -5.041, 18.263], [-4.342, -2.514, 18.221], [-7.255, -2.521, 18.39], [-2.896, -0.028, 18.112], [-5.765, 0.023, 18.354], [-10.155, -9.226, 18.145], [-8.711, -11.708, 18.215], [-8.69, -6.716, 18.423], [-7.226, -9.214, 18.297], [-7.244, -4.21, 18.252], [-5.792, -6.665, 18.094], [-5.786, -1.675, 18.339], [-4.342, -4.198, 18.148], [-4.321, 0.856, 18.19], [-2.897, -1.674, 18.31], [-6.493, -3.624, 20.244], [-6.669, -0.693, 20.232], [-10.408, -4.04, 20.234], [-10.104, -9.864, 20.255], [-10.258, -6.984, 20.254], [-14.272, -10.338, 20.244], [-8.638, -2.187, 20.162], [-4.51, -2.061, 20.235], [-8.356, -5.402, 20.272], [-12.442, -8.771, 20.159], [-7.928, -8.114, 20.136], [-11.998, -11.498, 20.203], [-8.488, -3.824, 22.188], [-8.749, -0.908, 22.231], [-8.226, -6.798, 22.229], [-12.146, -10.1, 22.22], [-12.361, -7.183, 22.172], [-11.893, -13.034, 22.196], [-6.574, -2.156, 22.18], [-14.057, -11.782, 22.167], [-6.337, -5.101, 22.16], [-10.194, -8.434, 22.143], [-10.394, -5.527, 22.185], [-9.975, -11.352, 22.177], [-6.447, -3.629, 24.183], [-6.688, -0.702, 24.183], [-10.551, -4.048, 24.183], [-10.068, -9.902, 24.183], [-10.31, -6.975, 24.183], [-14.173, -10.32, 24.183], [-8.62, -2.375, 24.183], [-4.515, -1.957, 24.183], [-8.378, -5.302, 24.183], [-12.241, -8.648, 24.183], [-8.137, -8.229, 24.183], [-12.0, -11.575, 24.183], [-8.499, -3.838, 26.203], [-8.74, -0.911, 26.203], [-8.258, -6.766, 26.203], [-12.12, -10.111, 26.203], [-12.362, -7.184, 26.203], [-11.879, -13.038, 26.203], [-6.567, -2.166, 26.203], [-14.052, -11.784, 26.203], [-6.326, -5.093, 26.203], [-10.189, -8.438, 26.203], [-10.43, -5.511, 26.203], [-9.948, -11.366, 26.203]]}, "structure_relaxed_by_DFT": {"cell_angstrom": [[-4.346, 2.509, 0.0], [-7.243, -12.545, 0.0], [0.0, 0.0, 31.703]], "elements": ["Re", "Re", "Re", "Re", "Re", "Re", "Re", "Re", "Re", "Re", "B", "B", "B", "B", "B", "B", "B", "B", "B", "B", "B", "B", "B", "B", "B", "B", "B", "B", "B", "B", "Re", "Re", "Re", "Re", "Re", "Re", "Re", "Re", "Re", "Re", "B", "B", "B", "B", "B", "B", "B", "B", "B", "B", "B", "B", "B", "B", "B", "B", "B", "B", "B", "B", "Re", "Re", "Re", "Re", "Re", "Re", "Re", "Re", "Re", "Re", "B", "B", "B", "B", "B", "B", "B", "B", "B", "B", "B", "B", "B", "B", "B", "B", "B", "B", "B", "B", "Re", "Re", "Re", "Re", "Re", "Re", "Re", "Re", "Re", "Re", "B", "B", "B", "B", "B", "B", "B", "B", "B", "B", "B", "B", "B", "B", "B", "B", "B", "B", "B", "B", "Al", "Al", "Al", "Al", "Al", "Al", "Ni", "Ni", "Ni", "Ni", "Ni", "Ni", "Al", "Al", "Al", "Al", "Al", "Al", "Ni", "Ni", "Ni", "Ni", "Ni", "Ni", "Al", "Al", "Al", "Al", "Al", "Al", "Ni", "Ni", "Ni", "Ni", "Ni", "Ni", "Al", "Al", "Al", "Al", "Al", "Al", "Ni", "Ni", "Ni", "Ni", "Ni", "Ni"], "positions_angstrom": [[-7.243, -9.2, 5.5], [-10.14, -9.2, 5.5], [-5.795, -6.691, 5.5], [-8.692, -6.691, 5.5], [-4.346, -4.182, 5.5], [-7.243, -4.182, 5.5], [-2.897, -1.673, 5.5], [-5.795, -1.673, 5.5], [-1.449, 0.836, 5.5], [-4.346, 0.836, 5.5], [-8.692, -8.364, 6.897], [-7.243, -10.873, 6.897], [-7.243, -5.854, 6.897], [-5.794, -8.364, 6.897], [-5.794, -3.345, 6.897], [-4.346, -5.854, 6.897], [-4.346, -0.836, 6.897], [-2.897, -3.345, 6.897], [-2.897, 1.673, 6.897], [-1.449, -0.836, 6.897], [-7.243, -9.2, 7.626], [-10.14, -9.2, 7.626], [-5.795, -6.691, 7.626], [-8.692, -6.691, 7.626], [-4.346, -4.182, 7.626], [-7.243, -4.182, 7.626], [-2.897, -1.673, 7.626], [-5.795, -1.673, 7.626], [-1.449, 0.836, 7.626], [-4.346, 0.836, 7.626], [-8.692, -8.364, 9.138], [-7.243, -10.873, 9.138], [-7.243, -5.854, 9.138], [-5.794, -8.364, 9.138], [-5.794, -3.345, 9.138], [-4.346, -5.854, 9.138], [-4.346, -0.836, 9.138], [-2.897, -3.345, 9.138], [-2.897, 1.673, 9.138], [-1.449, -0.836, 9.138], [-7.243, -9.2, 10.646], [-10.14, -9.2, 10.646], [-5.794, -6.691, 10.646], [-8.692, -6.691, 10.646], [-4.346, -4.182, 10.646], [-7.243, -4.182, 10.646], [-2.897, -1.673, 10.646], [-5.794, -1.673, 10.646], [-1.449, 0.836, 10.646], [-4.346, 0.836, 10.646], [-8.692, -8.364, 11.371], [-7.243, -10.873, 11.371], [-7.243, -5.854, 11.371], [-5.794, -8.364, 11.371], [-5.794, -3.345, 11.371], [-4.346, -5.854, 11.371], [-4.346, -0.836, 11.371], [-2.897, -3.345, 11.371], [-2.897, 1.673, 11.371], [-1.449, -0.836, 11.371], [-7.242, -9.198, 12.863], [-10.143, -9.2, 12.862], [-5.795, -6.688, 12.865], [-8.691, -6.692, 12.867], [-4.347, -4.182, 12.866], [-7.242, -4.182, 12.861], [-2.897, -1.673, 12.866], [-5.794, -1.671, 12.862], [-1.448, 0.836, 12.86], [-4.347, 0.837, 12.864], [-8.689, -8.363, 14.378], [-7.246, -10.873, 14.373], [-7.245, -5.855, 14.378], [-5.79, -8.364, 14.378], [-5.796, -3.345, 14.375], [-4.341, -5.853, 14.377], [-4.346, -0.84, 14.384], [-2.897, -3.341, 14.381], [-10.139, -10.868, 14.371], [-1.449, -0.835, 14.378], [-7.243, -9.2, 15.066], [-10.147, -9.201, 15.064], [-5.792, -6.681, 15.057], [-8.69, -6.699, 15.09], [-4.347, -4.186, 15.074], [-7.233, -4.182, 15.072], [-2.895, -1.672, 15.094], [-5.805, -1.675, 15.068], [-8.687, -11.704, 15.068], [-4.34, 0.84, 15.058], [-8.707, -8.386, 16.579], [-7.226, -10.853, 16.568], [-7.257, -5.862, 16.584], [-5.802, -8.347, 16.587], [-5.774, -3.327, 16.571], [-4.325, -5.872, 16.58], [-4.379, -0.811, 16.592], [-2.918, -3.362, 16.579], [-10.133, -10.88, 16.571], [-1.419, -0.827, 16.58], [-8.695, -10.022, 18.436], [-11.619, -10.022, 18.59], [-7.228, -7.512, 18.242], [-10.133, -7.527, 18.121], [-5.764, -5.018, 18.469], [-8.698, -5.033, 18.261], [-4.348, -2.504, 18.214], [-7.261, -2.506, 18.388], [-2.89, -0.017, 18.096], [-5.767, 0.043, 18.351], [-10.158, -9.244, 18.114], [-8.676, -11.696, 18.162], [-8.693, -6.708, 18.499], [-7.232, -9.199, 18.286], [-7.211, -4.195, 18.189], [-5.787, -6.651, 18.064], [-5.796, -1.663, 18.313], [-4.348, -4.196, 18.118], [-4.325, 0.874, 18.158], [-2.906, -1.66, 18.324], [-6.586, -3.65, 20.257], [-6.646, -0.692, 20.26], [-10.384, -4.018, 20.24], [-10.1, -9.842, 20.278], [-10.274, -7.051, 20.265], [-14.297, -10.397, 20.265], [-8.668, -2.147, 20.146], [-4.536, -2.077, 20.221], [-8.415, -5.461, 20.283], [-12.51, -8.834, 20.155], [-7.851, -8.085, 20.124], [-11.968, -11.506, 20.194], [-8.516, -3.822, 22.174], [-8.768, -0.917, 22.224], [-8.23, -6.822, 22.233], [-12.159, -10.121, 22.218], [-12.367, -7.198, 22.153], [-11.889, -13.054, 22.186], [-6.59, -2.168, 22.19], [-14.058, -11.815, 22.215], [-6.367, -5.099, 22.19], [-10.205, -8.451, 22.206], [-10.407, -5.559, 22.182], [-9.968, -11.342, 22.177], [-6.454, -3.642, 24.173], [-6.696, -0.715, 24.173], [-10.559, -4.061, 24.173], [-10.076, -9.915, 24.173], [-10.317, -6.988, 24.173], [-14.18, -10.333, 24.173], [-8.627, -2.388, 24.173], [-4.523, -1.97, 24.173], [-8.386, -5.315, 24.173], [-12.249, -8.661, 24.173], [-8.144, -8.242, 24.173], [-12.007, -11.588, 24.173], [-8.506, -3.852, 26.193], [-8.748, -0.924, 26.193], [-8.265, -6.779, 26.193], [-12.128, -10.124, 26.193], [-12.37, -7.197, 26.193], [-11.887, -13.052, 26.193], [-6.575, -2.179, 26.193], [-14.06, -11.797, 26.193], [-6.334, -5.106, 26.193], [-10.196, -8.452, 26.193], [-10.438, -5.524, 26.193], [-9.955, -11.379, 26.193]]}, "notes_on_the_results": {"warnings": ["The ceramic's top, from which the height is taken, is at its highest B, and 0.36 Å above the bare face's. Of the atoms in its outer 1 Å, 8 of 20 B have risen by 0.12 to 0.36 Å and 3 of 20 B have sunk by 0.11 to 0.14 Å. The rest have kept their heights within 0.1 Å."]}, "run_times": ["search of a film's placings with PET-MAD (168 atoms): 106 s on 16 vCPUs (AMD EPYC).", "r²SCAN+rVV10 relaxation of a slab, 5 runs (48 to 168 atoms): 90 to 493 s each on 16 vCPUs (Intel Xeon)."]}